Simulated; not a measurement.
{"formula": "Zr4AgZn", "space_group": "P4/mmm", "property": "optical response and colour of a metal", "method": {"name": "r²SCAN", "program": "dft", "known_error": "In our tests on 21 metals, its reflectance near 633 nm missed the measured one by 4 percentage points in the median, but by 19 to 28 in copper, TiN and AuAl₂, and in an earlier test by 38 in VN."}, "notes": ["The spectrum is that of independent particles, without local fields or spin–orbit coupling. The free electrons' damping isn't calculated, but taken as 0.1 eV. The transitions between bands are smeared by 0.1 eV, and their lifetimes, which would smooth peaks and dips, are left out.", "A reflectance is a flat surface's at normal incidence, and the colour is that of its mirror reflection in daylight. They and ε are means over polarisations. The film is free-standing and has that mean ε, and the sunlight is AM1.5G. The sphere is far smaller than the wavelength, and a value for a range is a mean over photon energy. The dip is the lowest clear local minimum from 390 to 750 nm, and its place is only rough.", "The lowest plasmon is taken as the first energy at which ε₁ rises through zero with an ε₂ under 2, or under 5 if that zero is sharp. The strongest peak of energy loss can lie far higher. Over 8 eV ε₁ often grazes zero, so the plasmon can be many eV wide, and another zero could have counted. Its energy hasn't been tested against measurement."], "values": {"unscreened_plasma_energy_of_free_electrons_eV": 3.31, "least_unscreened_plasma_energy_over_polarisations_eV": 2.89, "polarisation_of_plasmon_and_onset": "across c", "lowest_plasmon_eV": 13.66, "interband_onset_eV": null, "reflectance_percent": {"450 nm": 60, "550 nm": 55, "633 nm": 57, "650 nm": 58}, "permittivity_at_633_nm": {"ε1": -1.2, "ε2": 23}, "dip_in_reflectance": {"wavelength_nm": 570, "reflectance_percent": 54}, "interband_ε2": {"0.5 eV": 57, "0.75 eV": 40, "1 eV": 31, "1.25 eV": 30, "1.5 eV": 32, "2 eV": 22, "3 eV": 15, "5 eV": 6.7}, "plasmonic_quality_−ε1/ε2_at_633_nm": 0.05, "colour_CIELAB": {"L*": 79, "a*": 1, "b*": -4, "C*": 4}, "sunlight_absorbed_by_an_opaque_piece_percent": 41, "daylight_through_a_10_nm_film_percent": 19, "width_of_hyperbolic_range_eV": 0.0, "absorption_of_a_small_sphere_in_water_um2_per_um3": {"400 to 700 nm": 13, "700 to 1350 nm": 4.1}, "mean_interband_ε2_from_800_to_2500_nm": 36}, "structure": {"cell": {"a": 3.276, "c": 11.637}, "sites": [["Zr", "2g", 0, 0, 0.3491], ["Zr", "2h", 0.5, 0.5, 0.1679], ["Ag", "1a", 0, 0, 0], ["Zn", "1d", 0.5, 0.5, 0.5]], "relaxed_in": "r²SCAN", "starting_structure": "a calculated one from the Alexandria database"}, "ground_state": {"method": "r²SCAN", "program": "dft", "energy_above_hull_meV_per_atom": 5, "magnetic_order": "none"}, "notes_on_the_results": {"notes": ["The free electrons' plasma energy is 3.31 eV (3.5 across c and 2.9 along c). The plasmon is given for light polarised across c, where the crystal conducts best. That polarisation's ε₁ first rises through zero at 0.82 eV, but with an ε₂ of 35 that is too damped to count as a plasmon. The lowest zero that is sharp, or has little loss, is the plasmon at 13.66 eV.", "For light polarised across c, the ε₂ of the transitions between bands is already over 1 at 0.3 eV, the lowest energy that is looked at, so no onset is given. A clear window, in which it stays under 1 just above the plasmon, is looked for only where the plasmon lies under 5 eV.", "At 633 nm, by axis, ε is 0.79 + 24i across c and −5.1 + 20i along c. Depending on the polarisation, it reflects 56% across c and 59% along c, a contrast of 3 points.", "The absorption of a small sphere of it in water has no strong, clear peak between 0.5 and 5 eV, but rises to 82 μm² per μm³ by 5 eV. The sphere's plasmon needs ε₁ near −3.5 and a small ε₂.", "From 1.58 eV to 2.47 eV, ε₁ is negative for one polarisation and positive for another, and that is the widest of several such stretches. But to count as hyperbolic it has to be larger in size than ε₂ in both, and no such range is 0.05 eV wide. Within that stretch it comes nearest at 1.64 eV, where ε is 4.9 + 33i across c and −4.8 + 35i along c."]}, "run_times": {"this_property": ["r²SCAN single point with independent-particle optics (6 atoms, 484 k-points, 242-point k-mesh for the optics, 98 bands, k·p interpolation between the k-points): 57 s on 4 vCPUs (AMD EPYC)."]}}